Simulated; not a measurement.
{"material": "amorphous Al₆₉Ba₁₇Hf₁₄ oxide", "nominal_atomic_percent": {"Al": 27.77, "Ba": 6.84, "Hf": 5.63, "O": 59.76}, "how_its_cells_were_made": "The learned potential PET-MAD-S 1.6 cooled 6 melts of about 101 atoms (starting temperature 3300 to 3700 K) at 72 to 82 K/ps, with its pressure corrected to DFT's, to 45% of their starting temperature, and then to 300 K in a few ps. VASP, in r²SCAN+rVV10 without spin, then relaxed each glass's atoms and volume at 0 K. Springs kept the hot anions from pairing. So fast a quench leaves more disorder than a real glass has, and the composition may really crystallise or unmix.", "cell": "Number 6 of 6. One cell's values scatter about the glass's.", "atoms_in_the_cell": {"Al": 28, "Ba": 6, "Hf": 6, "O": 60}, "structure": {"method": "A learned potential's quench, last relaxed in r²SCAN+rVV10 by our DFT code.", "cubic_cell_side_angstrom": 10.969, "positions_angstrom": {"Al": [[9.47, 6.77, 3.23], [7.17, 8.1, 8.23], [5.13, 10.91, 3.88], [5.35, 3.82, 3.39], [6.17, 0.04, 9.66], [9.23, 9.06, 5.45], [7.5, 4.74, 7.79], [3.06, 0.3, 9.16], [6.36, 2.15, 5.76], [3.5, 2.42, 5.19], [9.57, 4.5, 5.21], [8.14, 0.11, 3.91], [1.01, 7.7, 2.73], [7.56, 0.59, 1.33], [4.74, 8.34, 9.44], [4.68, 1.25, 1.48], [10.78, 5.19, 0.77], [9.77, 2.18, 1.58], [5.05, 5.75, 9.22], [6.63, 8.53, 5.15], [7.14, 5.33, 4.54], [9.35, 8.77, 1.55], [2.64, 5.54, 10.72], [4.47, 3.75, 0.75], [9.44, 1.4, 5.71], [1.31, 7.23, 8.63], [9.41, 6.81, 9.14], [9.08, 9.91, 10.14]], "Ba": [[1.29, 3.89, 3.29], [1.23, 10.93, 3.45], [4.88, 7.49, 2.19], [1.07, 3.18, 7.35], [4.1, 5.95, 6.09], [7.62, 4.89, 0.67]], "Hf": [[1.54, 9.16, 10.83], [0.5, 7.09, 5.92], [0.22, 10.46, 7.83], [1.52, 2.22, 10.86], [9.12, 1.87, 9.26], [4.67, 2.93, 8.45]], "O": [[6.28, 2.28, 7.46], [7.66, 8.75, 6.62], [5.95, 0.57, 0.41], [5.0, 6.98, 10.56], [6.6, 0.3, 2.92], [3.65, 3.23, 6.75], [10.72, 9.01, 6.47], [6.2, 9.29, 9.31], [9.76, 10.81, 4.92], [5.73, 4.76, 7.89], [10.03, 2.85, 5.01], [9.65, 7.38, 4.9], [8.5, 1.88, 0.34], [0.88, 8.9, 8.91], [9.99, 1.26, 7.35], [3.36, 5.15, 9.14], [8.27, 9.99, 0.81], [1.68, 7.36, 4.31], [8.76, 8.48, 9.15], [10.53, 8.71, 2.88], [10.92, 2.61, 9.72], [2.77, 2.27, 9.22], [0.2, 5.14, 5.52], [10.76, 6.52, 8.05], [5.31, 7.33, 8.08], [3.42, 2.34, 0.82], [3.92, 0.22, 2.65], [10.51, 9.01, 0.24], [7.87, 0.24, 9.35], [1.84, 7.05, 10.31], [3.64, 5.22, 1.18], [8.42, 7.33, 1.95], [8.15, 4.86, 6.16], [1.96, 0.2, 10.67], [6.12, 5.31, 2.93], [3.75, 3.77, 4.05], [3.42, 9.44, 9.68], [1.33, 4.42, 0.26], [1.9, 1.89, 4.91], [6.36, 6.83, 5.02], [6.36, 3.65, 4.81], [0.51, 1.76, 1.63], [0.09, 6.23, 2.27], [7.73, 1.19, 5.3], [7.78, 6.34, 8.55], [9.77, 6.0, 10.62], [8.77, 5.21, 3.76], [4.76, 0.82, 8.98], [2.14, 7.1, 7.12], [5.19, 9.34, 4.59], [1.98, 0.22, 7.73], [7.92, 9.32, 4.18], [5.39, 4.01, 10.26], [9.88, 3.91, 1.57], [10.33, 0.02, 9.55], [4.93, 1.33, 5.02], [8.93, 1.0, 2.59], [2.15, 8.52, 1.69], [8.38, 3.62, 8.79], [5.53, 2.85, 1.93]]}}, "density": {"method": "The volume that VASP's r²SCAN+rVV10 gave after the learned potential's quench.", "known_error": "It was 4% from the measured density (root mean square) in 45 oxide glasses and dense films.", "g_per_cm3": 4.54}, "thermal_conductivity": {"method": "Calculated by the harmonic theory of Allen and Feldman, in r²SCAN+rVV10 without spin, by our plane-wave PAW DFT code. That relaxed the cell's atoms again at its volume, to 0.003 eV/Å, and found its force constants by perturbation theory, at 500 eV and Γ. They were interpolated to 4×4×4 wavevectors, with the long-ranged forces of the Born charges. A mode's diffusivity sums its couplings to the others by the heat flux, and we gave that sum's delta function a Gaussian's standard deviation of 1.3 meV, which is four spacings of the lower half of the modes. The modes have Bose–Einstein statistics, and the structure is frozen at every temperature. Anharmonicity, the long free paths of sound waves, any electrons' heat and a film's interfaces are left out.", "known_error": "It usually reads low, and it failed its check on films. For about 55 bulk oxide glasses at room temperature, it gave a median 0.8 of the measured value, and 0.65 to 1.1 for eight in ten. About a quarter of those were measured as diffusivities, which we multiplied by our own heat capacities. For 19 oxide and nitride films the median was 0.8 too, but that range was 0.5 to 1.6, and it predicted the changes between one laboratory's films no better than assuming none. In–Zn and In–Ga–Zn oxides read 0.45 to 0.75, and no oxide of Hf or Zr could be checked. Other temperatures are nearly unchecked, and the cold values can be much lower still, as Si₃N₄'s was at 100 K.", "at_300_k_w_per_m_k": 0.79, "along_x_y_and_z_at_300_k_w_per_m_k": [0.712, 0.843, 0.816], "by_temperature_w_per_m_k": {"100 K": 0.35, "150 K": 0.511, "200 K": 0.633, "250 K": 0.723, "300 K": 0.79, "400 K": 0.878, "500 K": 0.929, "600 K": 0.961}}, "dielectric_response": {"method": "Perturbation theory in r²SCAN+rVV10 by our DFT code, on a shifted 2×2×2 mesh, with the ions' part from the harmonic modes at Γ. One soft mode can dominate that part in a cell.", "known_error": "These weren't themselves checked against measurements. In 356 oxide cells both constants were a median 2% above those of a method in VASP, whose static constant erred by about 25% against measured oxides. That one was 1.6 to 1.8 times too high for five of nine films with much La or Zr, and only 0.4 to 0.6 of the four highest measured constants, those of Nb₂O₅, SrTa₂O₆, LaLuO₃ and a bismuth borate.", "electronic_dielectric_constant": 3.02, "static_dielectric_constant": 10.3, "mean_born_charges_e": {"Al": 2.68, "Ba": 2.67, "Hf": 4.5, "O": -1.97}}, "run_times": ["r²SCAN+rVV10 relaxation, perturbation theory with a field and Allen–Feldman sums in our DFT code (100 atoms): 523 s on 16 vCPUs (AMD EPYC)."]}